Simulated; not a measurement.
{"formula": "PtSe2", "space_group": "P-3m1", "property": "the optical frequencies, with the atoms that move in each", "method": {"name": "lattice dynamics at Γ, starting from the crystal as relaxed in r²SCAN+D3", "program": "our DFT code", "run_in": "r²SCAN+D3", "as_run": ["Our DFT code calculated the vibrations at Γ by perturbation theory in r²SCAN+D3, for the relaxed crystal."], "in_general": "The harmonic frequencies at the zone centre of the primitive cell are calculated in the ground state's own method and magnetic order, for a metal or an insulator. They leave out the longitudinal shift, anharmonicity and the rest of the zone, so they can't show that a crystal is stable. Against 15 or more crystals' measurements, r²SCAN's and HSE06's highest frequency was typically 2 or 3% off, more if soft. Our DFT code gives the force constants, or VASP the forces on displaced atoms, from which our own scripts take them. The scripts impose the crystal's symmetry and the acoustic sum rule, and find the modes."}, "notes": ["Our DFT code calculated the vibrations at Γ by perturbation theory in r²SCAN+D3, for the relaxed crystal."], "values": {"lowest_optical_vibration_at_Γ_in_cm⁻¹": 177, "highest_vibration_at_Γ_without_the_longitudinal_shift_in_cm⁻¹": 228}, "structure": {"cell": {"a": 3.729, "c": 5.235}, "sites": [["Pt", "1a", 0, 0, 0], ["Se", "2d", "1/3", "2/3", 0.2476]], "relaxed_in": "r²SCAN+D3", "starting_structure": "a measured one from the Crystallography Open Database"}, "notes_on_the_results": {"notes": ["Optical vibrations at Γ in cm⁻¹, each with the element that has the largest share of its kinetic energy: 177 (×2, 100% Se), 207 (100% Se), 215 (×2, 55% Se), 228 (55% Se).", "Each element's frequency in cm⁻¹, if one of its atoms moved in every primitive cell, all in step, with the other atoms held, as a root mean square over sites and directions: Pt 147 and Se 176. That leaves out the forces between an atom and its own copies, the nearest 3.7 Å away, so an atom that moved alone could be far faster. The root mean square of all the frequencies at Γ, with the three acoustic ones as zero, is 167 cm⁻¹."]}, "run_times": {"this_calculation": ["Our DFT code, r²SCAN+D3 DFPT Γ-point phonons with their ground state (3 atoms, 3,900 k-points): 92 s on 16 vCPUs (AMD EPYC)."]}}